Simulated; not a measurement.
{"formula": "RbBi2", "space_group": "Fd-3m", "property": "relaxed structure and ground state", "method": {"name": "rVV10", "program": "VASP 6.6.1", "in_general": "The crystal is relaxed with density functional theory in VASP, a plane-wave PAW code, using rVV10, a nonlocal van der Waals functional, with spin. DFT starts from a learned potential's guess (PET-MAD or PET-OMat) where that lies near the starting structure, and from the starting structure too where the guess goes far. A few collinear magnetic orders are tried wherever a moment survives, and the relaxation keeps the starting symmetry unless such an order lowers it. All this is at 0 K, for perfectly ordered crystals, without zero-point energy, spin–orbit coupling or a Hubbard U. VASP gives the energies, forces and stresses, and our own optimiser moves the atoms and the cell, with the stress corrected for the finite cutoff."}, "values": {"volume_Å3_per_atom": 38.3, "density_g_per_cm3": 7.28, "formation_energy_eV_per_atom": -0.338, "band_gap_eV": 0.0, "magnetic_order": "none"}, "structure": {"origin_choice": 2, "cell": {"a": 9.723}, "sites": [["Rb", "8a", 0.125, 0.125, 0.125], ["Bi", "16d", 0.5, 0.5, 0.5]], "relaxed_in": "rVV10", "starting_structure": "a calculated one from the Materials Project", "before_relaxation": {"space_group": "Fd-3m", "origin_choice": 2, "cell": {"a": 9.603}, "sites": [["Rb", "8a", 0.125, 0.125, 0.125], ["Bi", "16d", 0.5, 0.5, 0.5]]}}, "notes_on_the_results": {"notes": ["Relaxed RbBi₂: space group Fd-3m, 6 atoms in the primitive cell, 38.30 Å³ per atom, 7.28 g/cm³", "Neighbours: Rb has 12 Bi at 4.03 Å and 4 Rb at 4.21 Å. Bi has 6 Bi at 3.44 Å and 6 Rb at 4.03 Å.", "Formation energy: −0.338 eV per atom, from bcc Rb (space group Im-3m) and rhombohedral Bi (space group R-3m).", "The final k-mesh (8×8×8) was chosen by PBEsol single points in another DFT code, our DFT code, as the coarsest of those tried that came within 3 meV per atom and 0.03 GPa of a run with 24,389 points. A metal's energy can swing from one mesh to the next, so the next finer ones needn't come as near.", "Magnetism: no moments survive from a start with parallel spins.", "Band gap (rVV10): none, so it is a metal. The density of states at the Fermi level, averaged over about 0.1 eV, is 0.45 per eV per atom. It comes from the bands on a denser k-mesh, of about 3,000 points, which leaves it uncertain by about 5%."]}, "run_times": {"this_calculation": ["The learned potential PET-OMat, finite-difference Hessian to precondition DFT's relaxation, 2 runs (6 atoms): 8 to 9 s each on 4 vCPUs (AMD EPYC).", "Our DFT code, PBEsol single point, 5 runs (6 atoms): from 5 s (432 k-points) to 3.6 min (29×29×29 k-mesh) on 4 vCPUs (Intel Xeon), summing to 4.2 min."]}}